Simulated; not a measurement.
{"formula": "Sr2PdF6", "space_group": "Cmce", "property": "spin–orbit splittings at the band edges", "method": {"name": "r²SCAN with spin–orbit coupling", "program": "dft", "known_error": "In our tests on 11 semiconductors with no atom heavier than tellurium, r²SCAN's split-off energies were typically 5% under the measured ones (in Carrier and Wei, arXiv:cond-mat/0403409), while its gaps are usually too narrow, and its spin splittings have had only one test against measurement (Sakano et al., arXiv:1205.3005)."}, "notes": ["The bands, and so the gap, were made self-consistent with spin–orbit coupling, with no atom moved.", "The crystal has an inversion, which with time reversal keeps every level twofold, so no band's spins are split.", "Coordinates of k are in the reciprocal axes of the conventional cell.", "The remaining notes are on the crystal's structure and ground state.", "In our tests on compounds of Rh, Ir, Pd, Pt or Au with oxygen or a halogen, the gap in r²SCAN was typically 30 to 50% narrower than HSE06's, which may itself be too wide."], "values": {"r²SCAN_gap_without_the_coupling_eV": 2.02, "r²SCAN_gap_with_the_coupling_eV": 1.98, "valence_top_at": "zone-boundary point k = (1, 0, 0)", "conduction_bottom_at": "near k = (0.17, 0.5, 0.42)", "valence_spin_splitting_meV": 0, "valence_spin_splitting_coefficient_α_eV_Å": 0, "conduction_spin_splitting_meV": 0, "conduction_spin_splitting_coefficient_α_eV_Å": 0}, "structure": {"cell": {"a": 16.567, "b": 5.811, "c": 5.806}, "sites": [["Sr", "8d", 0.3362, 0, 0], ["Pd", "4a", 0, 0, 0], ["F", "8e", 0.25, 0.2417, 0.25], ["F", "16g", 0.0861, 0.1673, 0.8322]], "relaxed_in": "r²SCAN", "starting_structure": "a guess, made by putting other elements into another crystal's structure, and relaxing or resizing it with learned potentials"}, "ground_state": {"method": "r²SCAN", "program": "dft", "energy_above_hull_meV_per_atom": 1, "magnetic_order": "none"}, "notes_on_the_results": {"notes": ["Without the coupling, neither edge is a threefold level that lies clear of the other bands, so no split-off energy is given."]}, "run_times": {"this_property": ["r²SCAN+SOC single point with band energies (18 atoms, 36 k-points, with a search for the band edges over many further k-points): 20 s on 16 vCPUs (AMD EPYC)."]}}